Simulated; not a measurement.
{"material": "amorphous Zn₀.₇Ti₀.₃O₁.₁₁N₀.₁₂ on monolayer MoTe₂", "family": "amorphous insulators on monolayer channels", "design": {"channel": "MoTe2", "host": "Zn", "guest": "Ti", "share": 0.3, "nitrogen": 0.1}, "what": "one periodic stack of amorphous Zn₀.₇Ti₀.₃O₁.₁₁N₀.₁₂ and monolayer MoTe₂, with two interfaces", "formula": "Mo12Ti23Zn54H8N10O89Te24", "method": "A stack is periodic, with one perfect trigonal prismatic sheet of 12 formula units between the two faces of a film of the insulator. The film was melted and quenched alone by the learned potential PET-MAD, with every mass set to 25 u, and four hydrogens on each face, which extra anions balance (two H₂O in an oxide). Restraints kept it within 21 Å, the anions apart, and each hydrogen on an anion near its face. That potential, with D3's dispersion, laid the sheet on the film and set the stack's height. Then r²SCAN+rVV10 relaxed its atoms for up to about eight steps at Γ, and r²SCAN at one other k-point lined up the sheet and the film's middle by the potentials at their atoms. The insulator's edges are medians over 6 cells of the glass alone, which PET-MAD quenched and r²SCAN relaxed. They are from PBE0 with 1/ε∞ of exact exchange, in one snapshot of PET-MAD's zero-point and 300 K vibrations. The sheet is cut from the 2H crystal, as r²SCAN+rVV10 relaxes that. Its edges are the free sheet's in HSE06, each moved as spin–orbit coupling moves r²SCAN's. The code is our DFT code, but for the crystal, the spin–orbit shifts and the glass's ε∞, which are VASP's.", "check_against_measurements": {"summary": "This method failed its check, against 20 barriers for holes by photoemission on MoS₂ and WS₂ of one or more layers. A change of insulator was 1.31 eV off (root mean square), where 0.5 was allowed and predicting no change gives 1.28. The values were 1.0 eV off, and the worst, one each of TiO₂ and ZnO, 2.5 eV. Three changes of channel on silica were 0.95 eV off, against 0.57. Six conduction edges by internal photoemission were from 0.4 eV too low to 1.4 eV too high. These figures are from before hydrogen was tethered to the anions in the melt. The channel's gap, which the barrier for electrons subtracts, is unchecked, as are the density, the permittivity and the bonds.", "properties": {}}, "caveats": ["The barriers rest on the dipoles of the film's faces, which the potential and the assumed amount of hydrogen set, and the standard errors leave that out. The potential feels no long-range field, and nothing keeps a film unpolarised. So a stack's barriers are for the film's middle, between faces whose own can differ by 2 eV. An insulator that is grown on a sheet may meet it quite differently, and its screening of the sheet's gap isn't included.", "A stack has a gap if r²SCAN gives it over 0.3 eV at its one k-point. The others are averaged in, and the mean is unsound if they are the majority.", "By our own rule, a cell is partly crystallised if its cations' strongest Bragg peak is over half a perfect crystal's. Glassy ones have 0.15 to 0.4 of it, and some lie between.", "The hybrid's gaps of these glasses can miss those of real films by about 2 eV either way. Silica's is 9.9 eV against a measured 8.9 (Afanas'ev and Stesmans, 2000).", "The quick quench leaves defects in some films, such as molecules of water, or silicon with under four anions."], "this_stack": {"electron_barrier_ev": 1.639, "hole_barrier_ev": 0.941, "r2scan_gap_at_one_k_point_ev": 1.246}, "mean_of_all_stacks": {"electron_barrier_ev": 0.998, "hole_barrier_ev": 1.577, "percent_with_a_gap": 100.0}, "partly_crystallised": false, "strongest_bragg_peak_of_the_cations": 0.172, "closest_pair_across_without_hydrogen": {"atoms": "Te–Zn", "angstrom": 2.9}, "hydrogens_on_no_anion": 0, "oxygens_with_two_or_more_hydrogens": 0, "quench_ps": 16.2, "structure_from_learned_potential": {"lattice_angstrom": [[12.271, 0.0, 0.0], [-6.135, 10.627, 0.0], [0.0, 0.0, 26.033]], "sites_fractional": [["Mo", 0.1934, 0.6542, 0.0744], ["Te", 0.8588, 0.3203, 0.0056], ["Te", 0.8609, 0.3177, 0.1451], ["Mo", 0.3616, 0.9872, 0.0733], ["Te", 0.0261, 0.6504, 0.0053], ["Te", 0.029, 0.6554, 0.1445], ["Mo", 0.1931, 0.1526, 0.0725], ["Te", 0.8587, 0.8177, 0.0043], ["Te", 0.8616, 0.8207, 0.1435], ["Mo", 0.3585, 0.4854, 0.073], ["Te", 0.025, 0.1513, 0.0039], ["Te", 0.0264, 0.1503, 0.142], ["Mo", 0.5271, 0.8208, 0.0745], ["Te", 0.1904, 0.4855, 0.0049], ["Te", 0.1899, 0.4828, 0.1411], ["Mo", 0.527, 0.321, 0.0747], ["Te", 0.1928, 0.9846, 0.0038], ["Te", 0.1917, 0.9832, 0.1401], ["Mo", 0.6957, 0.6539, 0.0757], ["Te", 0.3608, 0.3195, 0.0042], ["Te", 0.3586, 0.3202, 0.1418], ["Mo", 0.8593, 0.9848, 0.0734], ["Te", 0.5302, 0.6542, 0.0062], ["Te", 0.524, 0.6509, 0.1423], ["Mo", 0.6939, 0.1543, 0.0749], ["Te", 0.3604, 0.819, 0.0047], ["Te", 0.3617, 0.8222, 0.1431], ["Mo", 0.8636, 0.4867, 0.0766], ["Te", 0.5292, 0.1565, 0.0056], ["Te", 0.5259, 0.1537, 0.1438], ["Mo", 0.0246, 0.8168, 0.0731], ["Te", 0.6988, 0.4884, 0.0087], ["Te", 0.6941, 0.4859, 0.1449], ["Mo", 0.0236, 0.3164, 0.0734], ["Te", 0.6926, 0.9873, 0.0052], ["Te", 0.6947, 0.9873, 0.143], ["Zn", 0.8867, 0.0566, 0.7489], ["Ti", 0.0267, 0.2657, 0.6433], ["O", 0.4697, 0.3845, 0.7358], ["O", 0.9017, 0.6781, 0.5741], ["O", 0.5718, 0.5277, 0.3539], ["Zn", 0.2584, 0.7684, 0.4139], ["O", 0.3935, 0.4059, 0.8232], ["O", 0.1386, 0.8755, 0.847], ["Zn", 0.8665, 0.4341, 0.629], ["Ti", 0.794, 0.2685, 0.3737], ["O", 0.3029, 0.1384, 0.4419], ["Ti", 0.2776, 0.4906, 0.457], ["O", 0.0292, 0.0902, 0.4227], ["O", 0.3862, 0.9486, 0.3924], ["O", 0.0427, 0.0686, 0.3265], ["Zn", 0.2765, 0.9152, 0.3328], ["Zn", 0.4659, 0.1584, 0.6465], ["O", 0.905, 0.8007, 0.3972], ["Zn", 0.4478, 0.8801, 0.2561], ["Ti", 0.3735, 0.2649, 0.7918], ["O", 0.2745, 0.6516, 0.6962], ["O", 0.3878, 0.9664, 0.6568], ["O", 0.4232, 0.4849, 0.4867], ["O", 0.1107, 0.4397, 0.6331], ["O", 0.9594, 0.1617, 0.5881], ["O", 0.0343, 0.627, 0.4902], ["N", 0.4285, 0.6291, 0.7689], ["O", 0.5887, 0.6214, 0.7024], ["Zn", 0.4537, 0.1284, 0.4157], ["O", 0.6946, 0.119, 0.546], ["Ti", 0.7263, 0.6663, 0.3693], ["O", 0.1078, 0.4476, 0.4563], ["Ti", 0.365, 0.3038, 0.4773], ["O", 0.4476, 0.0676, 0.8821], ["Zn", 0.8675, 0.2518, 0.5602], ["Zn", 0.1701, 0.6629, 0.2642], ["O", 0.5557, 0.8035, 0.252], ["Zn", 0.7489, 0.8095, 0.8155], ["Zn", 0.0173, 0.5192, 0.4253], ["O", 0.7958, 0.2921, 0.3022], ["O", 0.0579, 0.2749, 0.2566], ["Zn", 0.0003, 0.7628, 0.7146], ["O", 0.3781, 0.4525, 0.2714], ["Ti", 0.0902, 0.9971, 0.8046], ["O", 0.1321, 0.8359, 0.6593], ["Zn", 0.2413, 0.5311, 0.7542], ["O", 0.9464, 0.2608, 0.3711], ["Zn", 0.9193, 0.0891, 0.3643], ["Ti", 0.7367, 0.7837, 0.6852], ["O", 0.5322, 0.3655, 0.456], ["Ti", 0.6141, 0.4163, 0.6884], ["O", 0.9951, 0.5681, 0.6755], ["O", 0.9859, 0.6667, 0.7769], ["O", 0.7674, 0.8855, 0.7429], ["O", 0.2461, 0.2211, 0.7407], ["Zn", 0.4556, 0.822, 0.505], ["O", 0.8812, 0.1816, 0.4837], ["O", 0.7241, 0.4145, 0.5261], ["N", 0.6264, 0.057, 0.7358], ["Zn", 0.6048, 0.2015, 0.287], ["Zn", 0.612, 0.8618, 0.5977], ["O", 0.5713, 0.3316, 0.2744], ["O", 0.3451, 0.5418, 0.3912], ["O", 0.2809, 0.8352, 0.2734], ["Zn", 0.6343, 0.4083, 0.3416], ["O", 0.8578, 0.2738, 0.6423], ["N", 0.2633, 0.1493, 0.2514], ["Zn", 0.3202, 0.8635, 0.5936], ["O", 0.5921, 0.2575, 0.6978], ["O", 0.9888, 0.2024, 0.7091], ["Zn", 0.4481, 0.6255, 0.2512], ["Ti", 0.3242, 0.3217, 0.6808], ["Zn", 0.5072, 0.9339, 0.6918], ["O", 0.25, 0.121, 0.8299], ["O", 0.9971, 0.5528, 0.2732], ["N", 0.6376, 0.8703, 0.8433], ["Zn", 0.55, 0.9869, 0.3658], ["O", 0.2842, 0.5477, 0.5286], ["Zn", 0.2128, 0.1484, 0.5948], ["Zn", 0.413, 0.313, 0.2643], ["O", 0.7069, 0.1073, 0.3998], ["Zn", 0.3914, 0.4445, 0.3497], ["O", 0.4218, 0.5789, 0.6198], ["N", 0.085, 0.6863, 0.3897], ["Zn", 0.6737, 0.3351, 0.4582], ["O", 0.8392, 0.3883, 0.423], ["O", 0.1056, 0.9477, 0.7407], ["O", 0.6093, 0.2525, 0.3753], ["O", 0.5741, 0.8405, 0.3592], ["O", 0.7971, 0.5691, 0.353], ["Ti", 0.1884, 0.1282, 0.3848], ["O", 0.5702, 0.1404, 0.4743], ["Zn", 0.5178, 0.1175, 0.7579], ["Zn", 0.9454, 0.3239, 0.7969], ["O", 0.8384, 0.1388, 0.8125], ["Zn", 0.9062, 0.5109, 0.7397], ["Zn", 0.6922, 0.814, 0.4845], ["O", 0.4726, 0.3672, 0.6408], ["Zn", 0.5962, 0.3991, 0.5776], ["Zn", 0.485, 0.7145, 0.8359], ["N", 0.3854, 0.5828, 0.8874], ["O", 0.6431, 0.6889, 0.4307], ["O", 0.0888, 0.8785, 0.468], ["Zn", 0.0319, 0.2603, 0.4432], ["O", 0.5376, 0.2106, 0.581], ["O", 0.7456, 0.7761, 0.3161], ["Zn", 0.1248, 0.5502, 0.5349], ["N", 0.1231, 0.4025, 0.8004], ["O", 0.0045, 0.7854, 0.2857], ["Zn", 0.221, 0.0128, 0.507], ["O", 0.1935, 0.69, 0.5901], ["O", 0.5456, 0.7366, 0.5354], ["O", 0.8537, 0.7442, 0.6851], ["Zn", 0.9692, 0.6387, 0.3303], ["O", 0.8026, 0.0363, 0.3038], ["O", 0.5606, 0.4099, 0.9098], ["Zn", 0.7613, 0.7159, 0.5767], ["Zn", 0.756, 0.211, 0.7029], ["Zn", 0.8993, 0.2209, 0.2865], ["Zn", 0.54, 0.255, 0.8791], ["O", 0.8961, 0.6491, 0.8916], ["N", 0.8228, 0.3379, 0.7596], ["O", 0.8276, 0.6185, 0.4693], ["O", 0.8491, 0.8743, 0.5154], ["Ti", 0.1463, 0.5962, 0.6492], ["O", 0.345, 0.9808, 0.5353], ["Zn", 0.3143, 0.9975, 0.8312], ["N", 0.5141, 0.2403, 0.8029], ["O", 0.3307, 0.2417, 0.5395], ["O", 0.6309, 0.6232, 0.8241], ["O", 0.3389, 0.9871, 0.7566], ["Ti", 0.6951, 0.3571, 0.7917], ["O", 0.3613, 0.7196, 0.4498], ["O", 0.2924, 0.1193, 0.6603], ["O", 0.0216, 0.0942, 0.8001], ["O", 0.9438, 0.4452, 0.5584], ["Ti", 0.9903, 0.7278, 0.4395], ["Ti", 0.7137, 0.095, 0.4741], ["Zn", 0.2039, 0.4277, 0.2588], ["Zn", 0.9086, 0.9873, 0.5755], ["Zn", 0.492, 0.704, 0.4072], ["O", 0.5335, 0.8029, 0.6692], ["Zn", 0.484, 0.4996, 0.888], ["O", 0.7269, 0.4637, 0.6364], ["O", 0.0908, 0.9903, 0.566], ["O", 0.2787, 0.6005, 0.2506], ["Zn", 0.6588, 0.9924, 0.7947], ["N", 0.7618, 0.8546, 0.6168], ["Ti", 0.6753, 0.8738, 0.3046], ["O", 0.2232, 0.3153, 0.4492], ["Zn", 0.1154, 0.1596, 0.2655], ["Zn", 0.7361, 0.5141, 0.8948], ["Zn", 0.9605, 0.9343, 0.4592], ["Zn", 0.0428, 0.8306, 0.5973], ["O", 0.2955, 0.2634, 0.3501], ["Ti", 0.8799, 0.5547, 0.5278], ["Zn", 0.2438, 0.4663, 0.8511], ["Ti", 0.4453, 0.5737, 0.5521], ["O", 0.3064, 0.4505, 0.7006], ["O", 0.4952, 0.9135, 0.5694], ["O", 0.1826, 0.2585, 0.637], ["O", 0.1898, 0.9936, 0.3564], ["Zn", 0.1237, 0.262, 0.7658], ["Zn", 0.0001, 0.8961, 0.336], ["Ti", 0.9822, 0.7407, 0.8379], ["Ti", 0.2486, 0.975, 0.6967], ["Ti", 0.5206, 0.5462, 0.7716], ["O", 0.6309, 0.9272, 0.4705], ["O", 0.9226, 0.8487, 0.8234], ["O", 0.7353, 0.3755, 0.8589], ["O", 0.55, 0.031, 0.2932], ["Ti", 0.5244, 0.0852, 0.543], ["O", 0.7122, 0.4891, 0.7501], ["O", 0.6071, 0.5609, 0.5528], ["Zn", 0.6314, 0.5462, 0.4764], ["Ti", 0.4336, 0.6369, 0.6864], ["H", 0.2655, 0.1102, 0.2174], ["H", 0.954, 0.4618, 0.2779], ["H", 0.2588, 0.0878, 0.2787], ["H", 0.9373, 0.7579, 0.2611], ["H", 0.8801, 0.1134, 0.8375], ["H", 0.3703, 0.6139, 0.9212], ["H", 0.6541, 0.9031, 0.8799], ["H", 0.4248, 0.0242, 0.9146]]}, "structure_after_r2scan": {"lattice_angstrom": [[12.271, 0.0, 0.0], [-6.135, 10.627, 0.0], [0.0, 0.0, 26.033]], "sites_fractional": [["Mo", 0.2359, 0.6392, 0.0732], ["Te", 0.9012, 0.3017, 0.0036], ["Te", 0.903, 0.3008, 0.1448], ["Mo", 0.4067, 0.9706, 0.0727], ["Te", 0.0695, 0.6346, 0.0032], ["Te", 0.0722, 0.6374, 0.1437], ["Mo", 0.2352, 0.1375, 0.0731], ["Te", 0.9016, 0.8018, 0.0034], ["Te", 0.9038, 0.8025, 0.144], ["Mo", 0.406, 0.4685, 0.0719], ["Te", 0.0675, 0.1327, 0.0031], ["Te", 0.0669, 0.1335, 0.1421], ["Mo", 0.567, 0.8004, 0.0738], ["Te", 0.2323, 0.4659, 0.0055], ["Te", 0.2338, 0.4653, 0.1387], ["Mo", 0.5673, 0.3002, 0.074], ["Te", 0.2348, 0.968, 0.0048], ["Te", 0.2355, 0.9662, 0.1399], ["Mo", 0.7377, 0.6396, 0.0747], ["Te", 0.4024, 0.3003, 0.0031], ["Te", 0.4037, 0.3049, 0.1416], ["Mo", 0.904, 0.9667, 0.0736], ["Te", 0.5727, 0.6373, 0.0043], ["Te", 0.567, 0.6344, 0.1431], ["Mo", 0.7366, 0.1392, 0.0744], ["Te", 0.4036, 0.8032, 0.0036], ["Te", 0.4028, 0.8045, 0.1421], ["Mo", 0.9096, 0.4688, 0.0749], ["Te", 0.5728, 0.1388, 0.0046], ["Te", 0.5687, 0.1359, 0.144], ["Mo", 0.0648, 0.7973, 0.0729], ["Te", 0.7406, 0.4701, 0.0088], ["Te", 0.738, 0.469, 0.1429], ["Mo", 0.0618, 0.295, 0.0729], ["Te", 0.7361, 0.9697, 0.0058], ["Te", 0.736, 0.9685, 0.1423], ["Zn", 0.8837, 0.0679, 0.751], ["Ti", 0.0174, 0.2724, 0.644], ["O", 0.471, 0.3993, 0.7352], ["O", 0.8854, 0.6773, 0.5732], ["O", 0.5566, 0.5242, 0.3542], ["Zn", 0.2444, 0.7721, 0.4116], ["O", 0.3955, 0.4212, 0.8235], ["O", 0.1437, 0.8903, 0.8492], ["Zn", 0.8609, 0.4373, 0.628], ["Ti", 0.7824, 0.2651, 0.3733], ["O", 0.3007, 0.1551, 0.4283], ["Ti", 0.2632, 0.4898, 0.4588], ["O", 0.018, 0.0876, 0.4186], ["O", 0.3738, 0.9464, 0.3934], ["O", 0.016, 0.0488, 0.3219], ["Zn", 0.3021, 0.9445, 0.3247], ["Zn", 0.4548, 0.164, 0.6439], ["O", 0.8949, 0.7988, 0.396], ["Zn", 0.4331, 0.8708, 0.256], ["Ti", 0.3748, 0.2804, 0.7918], ["O", 0.2706, 0.6608, 0.6976], ["O", 0.384, 0.9741, 0.6579], ["O", 0.3967, 0.4682, 0.4929], ["O", 0.104, 0.4465, 0.635], ["O", 0.9526, 0.167, 0.5882], ["O", 0.0252, 0.6309, 0.4916], ["N", 0.4313, 0.6459, 0.7691], ["O", 0.5917, 0.6394, 0.7013], ["Zn", 0.4412, 0.1265, 0.4142], ["O", 0.6801, 0.1201, 0.5463], ["Ti", 0.7149, 0.662, 0.3699], ["O", 0.0937, 0.4437, 0.457], ["Ti", 0.3373, 0.2891, 0.4769], ["O", 0.4529, 0.0906, 0.8841], ["Zn", 0.8577, 0.2513, 0.5589], ["Zn", 0.1532, 0.6636, 0.2606], ["O", 0.5426, 0.7988, 0.2511], ["Zn", 0.7525, 0.8218, 0.8143], ["Zn", 0.0042, 0.5177, 0.4275], ["O", 0.7763, 0.2804, 0.301], ["O", 0.044, 0.2707, 0.2548], ["Zn", 0.9976, 0.7798, 0.7242], ["O", 0.3647, 0.4496, 0.2685], ["Ti", 0.0915, 0.0105, 0.8077], ["O", 0.1306, 0.8328, 0.6682], ["Zn", 0.2422, 0.5435, 0.7556], ["O", 0.9323, 0.2544, 0.3694], ["Zn", 0.9046, 0.082, 0.3614], ["Ti", 0.742, 0.7942, 0.6826], ["O", 0.5125, 0.3604, 0.4603], ["Ti", 0.609, 0.4181, 0.6874], ["O", 0.9845, 0.5708, 0.675], ["O", 0.9788, 0.6737, 0.7818], ["O", 0.7749, 0.8946, 0.7405], ["O", 0.2467, 0.2353, 0.7411], ["Zn", 0.4374, 0.8171, 0.5041], ["O", 0.8677, 0.18, 0.483], ["O", 0.7141, 0.4142, 0.5237], ["N", 0.6259, 0.0673, 0.7381], ["Zn", 0.5885, 0.1976, 0.2909], ["Zn", 0.6009, 0.8667, 0.5957], ["O", 0.5549, 0.327, 0.2739], ["O", 0.3356, 0.5354, 0.3936], ["O", 0.2671, 0.8345, 0.2678], ["Zn", 0.6212, 0.4078, 0.3398], ["O", 0.852, 0.2774, 0.6428], ["N", 0.2482, 0.1436, 0.2462], ["Zn", 0.3104, 0.8647, 0.5966], ["O", 0.5827, 0.2593, 0.696], ["O", 0.9866, 0.2132, 0.7106], ["Zn", 0.4315, 0.6224, 0.2531], ["Ti", 0.3212, 0.3343, 0.6807], ["Zn", 0.5055, 0.9468, 0.6939], ["O", 0.2532, 0.1367, 0.8306], ["O", 0.9838, 0.5435, 0.2744], ["N", 0.6454, 0.8845, 0.8442], ["Zn", 0.5376, 0.9795, 0.3693], ["O", 0.2753, 0.5577, 0.5285], ["Zn", 0.1873, 0.141, 0.6011], ["Zn", 0.3955, 0.3058, 0.2638], ["O", 0.6934, 0.1057, 0.3999], ["Zn", 0.3751, 0.4394, 0.348], ["O", 0.4163, 0.5875, 0.6204], ["N", 0.0686, 0.6827, 0.3915], ["Zn", 0.6572, 0.333, 0.4565], ["O", 0.8267, 0.3848, 0.4225], ["O", 0.1055, 0.9616, 0.744], ["O", 0.598, 0.2538, 0.3754], ["O", 0.5609, 0.8352, 0.3581], ["O", 0.7837, 0.5649, 0.3522], ["Ti", 0.1737, 0.1232, 0.3792], ["O", 0.5536, 0.1363, 0.4737], ["Zn", 0.5204, 0.1332, 0.7593], ["Zn", 0.9481, 0.3391, 0.7974], ["O", 0.8399, 0.1535, 0.8148], ["Zn", 0.9001, 0.5234, 0.7388], ["Zn", 0.679, 0.8163, 0.4827], ["O", 0.4667, 0.3733, 0.64], ["Zn", 0.5919, 0.4049, 0.5763], ["Zn", 0.4903, 0.7297, 0.8365], ["N", 0.3934, 0.5977, 0.8881], ["O", 0.6299, 0.6849, 0.431], ["O", 0.0785, 0.8867, 0.4689], ["Zn", 0.0186, 0.2558, 0.4418], ["O", 0.5206, 0.2149, 0.5775], ["O", 0.7345, 0.7705, 0.3159], ["Zn", 0.1155, 0.5567, 0.5368], ["N", 0.1263, 0.4141, 0.8019], ["O", 0.9891, 0.771, 0.2825], ["Zn", 0.1849, 0.996, 0.5223], ["O", 0.1828, 0.6924, 0.5921], ["O", 0.5345, 0.7375, 0.5336], ["O", 0.8741, 0.7692, 0.6774], ["Zn", 0.9574, 0.6308, 0.3315], ["O", 0.7785, 0.0315, 0.3034], ["O", 0.5723, 0.4324, 0.9123], ["Zn", 0.7514, 0.7225, 0.5706], ["Zn", 0.755, 0.2204, 0.7049], ["Zn", 0.8868, 0.2169, 0.2856], ["Zn", 0.5453, 0.2767, 0.8792], ["O", 0.9101, 0.6638, 0.898], ["N", 0.8219, 0.3496, 0.7606], ["O", 0.8178, 0.6192, 0.468], ["O", 0.8366, 0.8787, 0.5139], ["Ti", 0.1393, 0.6034, 0.6518], ["O", 0.3273, 0.9791, 0.539], ["Zn", 0.3187, 0.0151, 0.8337], ["N", 0.5187, 0.2598, 0.8033], ["O", 0.2716, 0.1908, 0.5325], ["O", 0.6323, 0.6354, 0.8227], ["O", 0.3409, 0.0019, 0.7591], ["Ti", 0.6998, 0.3746, 0.7937], ["O", 0.3462, 0.7174, 0.4477], ["O", 0.2829, 0.122, 0.6617], ["O", 0.0204, 0.1051, 0.8021], ["O", 0.933, 0.4461, 0.5577], ["Ti", 0.9816, 0.7309, 0.4411], ["Ti", 0.6991, 0.0944, 0.4752], ["Zn", 0.1888, 0.4252, 0.2568], ["Zn", 0.8999, 0.9895, 0.5768], ["Zn", 0.4777, 0.7002, 0.407], ["O", 0.5237, 0.8146, 0.6671], ["Zn", 0.4996, 0.5225, 0.8854], ["O", 0.7202, 0.4658, 0.635], ["O", 0.0602, 0.974, 0.5805], ["O", 0.2629, 0.5983, 0.2493], ["Zn", 0.6595, 0.0076, 0.7976], ["N", 0.7486, 0.8557, 0.6153], ["Ti", 0.6633, 0.8659, 0.3039], ["O", 0.2062, 0.3122, 0.4487], ["Zn", 0.1129, 0.1663, 0.2708], ["Zn", 0.7497, 0.5284, 0.9003], ["Zn", 0.9453, 0.9335, 0.4564], ["Zn", 0.0027, 0.8136, 0.6169], ["O", 0.2557, 0.2612, 0.3399], ["Ti", 0.8681, 0.5561, 0.5276], ["Zn", 0.2523, 0.4794, 0.8512], ["Ti", 0.4347, 0.5761, 0.5528], ["O", 0.3088, 0.4652, 0.7022], ["O", 0.4813, 0.913, 0.5673], ["O", 0.178, 0.2696, 0.6383], ["O", 0.1872, 0.997, 0.3481], ["Zn", 0.1221, 0.272, 0.7668], ["Zn", 0.9962, 0.8859, 0.3334], ["Ti", 0.9872, 0.7548, 0.8426], ["Ti", 0.2481, 0.9807, 0.699], ["Ti", 0.5214, 0.561, 0.7698], ["O", 0.6145, 0.9267, 0.4686], ["O", 0.9239, 0.8588, 0.8266], ["O", 0.7415, 0.3919, 0.8608], ["O", 0.4988, 0.0211, 0.2987], ["Ti", 0.506, 0.084, 0.5422], ["O", 0.7128, 0.4994, 0.7474], ["O", 0.5958, 0.5637, 0.5513], ["Zn", 0.612, 0.5409, 0.4759], ["Ti", 0.4313, 0.6517, 0.6863], ["H", 0.2421, 0.1131, 0.2097], ["H", 0.9422, 0.453, 0.2765], ["H", 0.2392, 0.0718, 0.2689], ["H", 0.9137, 0.7406, 0.2621], ["H", 0.8832, 0.1284, 0.839], ["H", 0.3793, 0.6295, 0.9219], ["H", 0.6667, 0.9167, 0.8809], ["H", 0.4364, 0.0473, 0.9165]]}, "definitions": "The barrier for holes is the channel's valence edge less the insulator's, and that for electrons is the insulator's conduction edge less the channel's. By our own rule, the glass's valence edge passes over one filled level for every 20 anions, which in oxides usually puts it 0.2 to 0.7 eV under the highest, and with nitrogen can put it further. Its conduction edge passes over up to as many empty levels that are spread over fewer than ten atoms.", "run_times": ["r²SCAN and HSE06 on the channel in our DFT code, 2 runs (3 to 12 atoms): 17 to 235 s each on 16 vCPUs (AMD EPYC, Intel Xeon).", "melt, quench and vibrations of the glass with PET-MAD, 6 runs (127 atoms): 1,674 to 3,552 s each on 4 vCPUs (AMD EPYC, Intel Xeon).", "r²SCAN relaxation of the glass in our DFT code, 6 runs (127 atoms): 300 to 844 s each on 16 vCPUs (AMD EPYC, Intel Xeon).", "levels of the glass in our DFT code, once with HSE06 and twice with dielectric-dependent PBE0, 6 runs (127 atoms): 489 to 1,199 s each on 16 vCPUs (AMD EPYC, Intel Xeon).", "melt and quench of the film with PET-MAD, 16 runs (184 atoms): 2,825 to 3,711 s each on 4 vCPUs (AMD EPYC).", "relaxation of the sheet on the film with PET-MAD and D3, 16 runs (220 atoms): 609 to 1,200 s each on 4 vCPUs (AMD EPYC).", "r²SCAN+rVV10 relaxation of the stack in our DFT code, 16 runs (220 atoms): 137 to 630 s each on 16 vCPUs (AMD EPYC, Intel Xeon)."]}